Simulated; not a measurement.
{"property": "capture of carriers at a defect's level", "host": "germanium", "formula": "Ge", "space_group": "Fd-3m", "defect": "an interstitial Ti", "symbol": "Ti_i", "level": "(+2/+1)", "series": ["Capture at the levels of Ti_i in germanium", "Capture at the (+2/+1) level of Ti_i in germanium, alone and with a neighbouring defect", "Capture at the (+2/+1) level of interstitials in germanium", "Capture at the (+2/+1) level of interstitial Ti, in several hosts"], "method": "Every value is calculated by DFT, and not measured, in our plane-wave PAW DFT code. Each is under its method's name: the screened hybrid HSE06; DD-r²SCAN, which is r²SCAN with a share of 1/ε∞ = 0.065 of unscreened exact exchange; the middle-range hybrid HISS; or plain r²SCAN, whose gap is too narrow. The cell has 216 sites, on the measured lattice (at 298 K, doi:10.1107/S0021889875010965), with a shifted 2×2×2 k-mesh and smooth cutoffs centred on 360 eV (HSE06 and HISS) and 390 eV (DD-r²SCAN and r²SCAN). The defect's runs and the band edges take large frozen cores for Ge. Each charge's start came from a search of many sites, shapes and spins in r²SCAN and HSE06. HSE06 relaxed those starts. To find two states that a downhill path joins, one charge's structure is then given the other charge and relaxed. Each method relaxed both states at those spins, and followed each along the line through the minima, with closed shells kept unpolarised. Lower electronic states were searched for at both minima's structures, and not at the other points. The points take a looser SCF tolerance than the default, which moved a test's energy by under 0.2 meV. Where the carrier leaves its orbital on the defect, the difference of the two curves is extended as a straight line. Levels have Kumagai and Oba's correction (Phys. Rev. B 89, 195205), and count from that method's own band edges. Cross-sections follow Alkauskas, Yan and Van de Walle (Phys. Rev. B 90, 075202), on each method's anharmonic curves. All take HSE06's electron–phonon coupling with the bands within 26 meV of the edge, uncorrected for the cell's charge, and a point charge's Sommerfeld factor at HSE06's harmonic mean mass. That analysis is by our own code. There is no spin–orbit coupling, dispersion term, vibrational entropy or narrowing of the gap by vibrations.", "lab_check": {"result": "This kind missed most of the marks that were set before it was compared with measurements. Only its levels passed. The figures are HSE06's, mostly for Si, Ge and GaN, and no gate oxide or silicon nitride was checked.", "levels": "Passed in HSE06 and DD-r²SCAN, and missed in the other two. 55 of 57 were found, and missed by 0.13 eV on average (10% of the gap), and by up to 0.67. DD-r²SCAN's missed by 0.13, HISS's by 0.18 and r²SCAN's by 0.28. Differences within a host missed by 0.14 eV, which is 90% of their mean size, though those over 0.2 eV had the right sign in 93% of pairs. The only three in oxides (Ga₂O₃ and ZnO) were all about 0.4 eV too shallow (34 to 71% of their depth). HSE06's gaps of GaN and AlN are 8% too narrow, and the other hybrids' 5 to 16% too wide. Oxides' gaps may be further off.", "relaxation_energies": "Missed. 20 were too large by 0.17 eV on average (53% of the measured mean), as an offset and not a factor, and the other hybrids' were larger still. In GaN about 0.07 eV of that comes from how the measured ones are defined. Changes within a host were good to 28%, and those over 0.1 eV had the right sign in 96% of pairs. Ten phonon energies were 37% too low, largely as they leave out the ions beyond the cell.", "light": "Missed. All 16 energies were too low, by 0.45 eV on average (17%; DD-r²SCAN's missed by 12% and HISS's by 11%) and by up to 1.3 in ZnO, though changes over 0.2 eV within a host all had the right sign. Ten widths in GaN were within 11% on average, but their order was unreliable.", "cross_sections": "Missed badly. 30 of 44 got a value. The 16 that release under three times their relaxation energy were off by a median factor of 10, and by up to 10⁵. The other 14 were off by a median factor of about 6,000, and by up to 10¹⁰ or more, nearly all too low, as were all 7 at attractive centres.", "barriers": "Missed. The cross-sections' own had a value for only 11, which missed by 0.02 eV on average, or as much as their size. Of the 16 classical barriers on the curves, 8 were under 0.1 eV, and the rest were 0.12 to 2.3 eV. So a high barrier or a small cross-section here doesn't show that the real capture is slow."}, "known_error": "A random sample, of 69 levels of 25 defects, was repeated in HSE06 in a cell about twice as large, at one k-point. In gaps over 2 eV the levels moved by 0.3% of the gap on average, the relaxation energies by 1.5% of their mean and the barriers by 5% of theirs. In narrower gaps those were 1.3%, 7% and 27%, the last mostly in a few cases. Cross-sections typically moved under twofold, but at worst by over 10⁵ (in Ge). By the later, fuller set of those repeats, about one in nine distances between the minima, and one in seven Huang–Rhys factors, moved by 10% or more. Searching 26 crossings in all coordinates changed their barriers by about 20% of their mean, and lowered 5 by over 0.1 eV. In a small cell, VASP's HSE06 repeated 172 sums of the two relaxation energies to 0.3% of their mean in the wider gaps, and to 0.5% in the narrower. In one more it ended in another electronic state, and was 55% higher. A barrier that rests on an extended curve is rough. Searching 47 defects again, with three times the random moves, found a state that was over 0.1 eV lower at 5 of their 154 stable charges (3%), all in oxides.", "definitions": "Q is the mass-weighted distance along the straight line from the higher charge's minimum (x = 0) to the lower's (x = 1). A charge's relaxation energy is its energy at the other's structure above its own minimum. Its phonon energy is from the cell's curvature along Q about that minimum, and its Huang–Rhys factor counts the phonons in its relaxation. A barrier on the curves is the least classical energy at which the two states meet, with the carrier at its band's edge. Tunnelling or a crossing off the line can make a real activation energy far lower, and a repulsive centre's field adds to it. Marcus's is (released − λ)²/4λ, for the mean relaxation energy λ, where the two are within twofold. A capture is inverted if it releases more than the final charge's relaxation energy. Light's energies are vertical ones, between the level and that band's edge. They're given where they lie in the gap and both charges keep the carrier on the defect, and don't show that it glows. A width is at half height, for a Gaussian. It takes one vibration along the line for all those in the cell, and so is narrower than they would give wherever soft and stiff ones both take part. A cross-section is for direct capture by many phonons alone, into one final structure, and is the coefficient over √(3kT/m), with the density-of-states mass. It leaves out capture through excited or hydrogen-like states, other vibrations, Auger capture and light, so a real one can be far larger. The carrier is taken to be in its band, though many oxides trap holes by themselves. A host's atom between the sites, with an empty site beside it, has sometimes just swung aside by about 1 Å, with its bonds whole. A small v is a vacancy.", "notes_with_values_in_HSE06_unless_they_name_another_method": ["Some of these results are doubtful; see the notes after them."], "band_gap_eV": {"HSE06": 0.79, "DD-r²SCAN": 0.7, "HISS": 1.06, "r²SCAN": 0.45}, "level_above_valence_band_eV": {"HSE06": 0.14, "DD-r²SCAN": 0.05, "HISS": 0.33, "r²SCAN": -0.05}, "distance_between_the_minima_u½Å": {"HSE06": 1.47, "DD-r²SCAN": 1.51, "HISS": 1.33, "r²SCAN": 1.53}, "longest_move_of_an_atom_Å": {"HSE06": 0.08, "DD-r²SCAN": 0.08, "HISS": 0.07, "r²SCAN": 0.08}, "states": [{"charge": 2, "net_spin_μB": 2, "structure_in_HSE06": "One Ti lies between the sites, with 10 Ge at 2.58 to 2.92 Å.", "relaxation_energy_eV": {"HSE06": 0.06, "DD-r²SCAN": 0.06, "HISS": 0.05, "r²SCAN": 0.05}, "phonon_energy_meV": {"HSE06": 14, "DD-r²SCAN": 14, "HISS": 16, "r²SCAN": 14}, "Huang_Rhys_factor": {"HSE06": 3.8, "DD-r²SCAN": 3.9, "HISS": 3.4, "r²SCAN": 3.9}}, {"charge": 1, "net_spin_μB": 3, "structure_in_HSE06": "One Ti lies between the sites, with 10 Ge at 2.57 to 2.88 Å.", "relaxation_energy_eV": {"HSE06": 0.06, "DD-r²SCAN": 0.06, "HISS": 0.05, "r²SCAN": 0.06}, "phonon_energy_meV": {"HSE06": 15, "DD-r²SCAN": 15, "HISS": 16, "r²SCAN": 14}, "Huang_Rhys_factor": {"HSE06": 3.7, "DD-r²SCAN": 3.9, "HISS": 3.3, "r²SCAN": 3.9}}], "electron_capture": {"reaction": "Ti_i(+2) + e⁻ → Ti_i(+1)", "centre": "attractive", "energy_released_eV": {"HSE06": 0.65, "DD-r²SCAN": 0.65, "HISS": 0.73, "r²SCAN": 0.5}, "barrier_rests_on_an_extended_curve_in": "DD-r²SCAN, HISS and r²SCAN", "barrier_on_the_curves_eV": {"HSE06": "not found, as too few points count", "DD-r²SCAN": "1.4 to over 2.5, by where the extension begins", "HISS": "over 2.5", "r²SCAN": 0.99}, "Marcus's_barrier_eV": {"HSE06": 1.61, "DD-r²SCAN": 1.56, "HISS": 2.13, "r²SCAN": 0.91}, "emitted_light_eV": {"HSE06": 0.6, "DD-r²SCAN": 0.59, "HISS": 0.68, "r²SCAN": 0.45}, "its_width_at_0_K_eV": {"HSE06": 0.07, "DD-r²SCAN": 0.07, "HISS": 0.07, "r²SCAN": 0.07}, "absorbed_light_that_frees_the_carrier_eV": {"HSE06": 0.71, "HISS": 0.78}, "doubts_on_the_cross_section": "An attractive centre often captures much faster through its hydrogen-like states.", "direct_multiphonon_cross_section_at_300_K_cm²": {"HISS": "under 1e-24", "r²SCAN": 1.3e-24}, "in_HSE06": {"coupling_eV_per_u½Å": 0.02, "coupling_taken_at": "Ti_i(+2)", "Sommerfeld_factor_at_300_K": 7.4}}, "hole_capture": {"reaction": "Ti_i(+1) + h⁺ → Ti_i(+2)", "centre": "repulsive", "energy_released_eV": {"HSE06": 0.14, "DD-r²SCAN": 0.05, "HISS": 0.33, "r²SCAN": -0.05}, "barrier_rests_on_an_extended_curve_in": "HSE06 and HISS", "barrier_on_the_curves_eV": {"HSE06": 0.03, "DD-r²SCAN": 0.0, "HISS": 0.39, "r²SCAN": 0.05}, "Marcus's_barrier_eV": {"HSE06": 0.03, "DD-r²SCAN": 0.0, "HISS": 0.36, "r²SCAN": 0.05}, "emitted_light_eV": {"HSE06": 0.08, "HISS": 0.28}, "its_width_at_0_K_eV": {"HSE06": 0.07, "HISS": 0.07}, "absorbed_light_that_frees_the_carrier_eV": {"HSE06": 0.19, "DD-r²SCAN": 0.11, "HISS": 0.39}, "direct_multiphonon_cross_section_at_300_K_cm²": {"HSE06": 6.1e-17, "DD-r²SCAN": 7.5e-17, "HISS": 7.8e-21}, "its_range_among_the_hybrids_in_decades": 4.0, "in_HSE06": {"coupling_eV_per_u½Å": 0.0028, "coupling_taken_at": "Ti_i(+2)", "Sommerfeld_factor_at_300_K": 0.24, "coefficient_at_300_K_cm³_per_s": 1.2e-09, "cross_section_cm²": {"150 K": 2.6e-17, "450 K": 8e-17}, "its_activation_energy_near_300_K_eV": 0.02}}, "agreement_between_methods": {"the_level_lies": {"in the gap's lower half": "HSE06, DD-r²SCAN and HISS", "outside the gap": "r²SCAN"}, "the_lower_barrier_on_the_curves_is": {"the hole's": "HISS and r²SCAN"}, "the_electron's_capture_is": {"inverted": "HSE06, DD-r²SCAN, HISS and r²SCAN"}, "the_hole's_capture_is": {"inverted": "HSE06 and HISS", "not inverted": "DD-r²SCAN and r²SCAN"}, "range_of_λ_among_the_hybrids_as_percent_of_its_mean": 5}, "atoms_in_HSE06": {"orbital_that_takes_the_carrier": "By Löwdin's projections at x = 0.5 and one k-point, which can make like atoms differ, it has 56% on Ti1 (mostly d), 6% on Ge6 (mostly p), 6% on Ge7 (mostly p) and 6% on Ge5 (mostly p), and 5% on the half of the atoms that is furthest from the defect.", "bonds_and_near_distances_that_change_most_Å_from_+2_to_+1": ["Ge2–Ge6 2.566 → 2.520", "Ge1–Ge5 2.566 → 2.520", "Ge3–Ge7 2.566 → 2.520", "Ge10–Ti1 2.924 → 2.879", "Ge4–Ti1 2.615 → 2.570", "Ge9–Ti1 2.923 → 2.879"], "columns": "atom | place at x = 0, in Å from the defect's middle | move to x = 1, in Å | moments at x = 0 and 1, in μB", "nearest_atoms": ["Ti1 | 0.00 0.00 0.00 | 0.02 0.02 0.02 | 1.36 1.72", "Ge1 | 1.51 -1.44 1.51 | -0.01 -0.03 -0.01 | 0.03 0.07", "Ge2 | 1.51 1.51 -1.44 | -0.01 -0.01 -0.03 | 0.03 0.07", "Ge3 | -1.44 1.51 1.51 | -0.03 -0.01 -0.01 | 0.03 0.07", "Ge4 | -1.51 -1.51 -1.51 | 0.04 0.04 0.04 | 0.07 0.07", "Ge5 | 0.00 -2.84 0.00 | 0.02 -0.02 0.02 | 0.04 0.10", "Ge6 | 0.00 0.00 -2.84 | 0.02 0.02 -0.02 | 0.04 0.10", "Ge7 | -2.84 0.00 0.00 | -0.02 0.02 0.02 | 0.04 0.10", "Ge8 | 2.92 0.02 0.02 | -0.03 0.00 -0.01 | 0.07 0.10", "Ge9 | 0.02 0.02 2.92 | 0.00 0.00 -0.03 | 0.07 0.10", "Ge10 | 0.02 2.92 0.02 | 0.00 -0.03 0.00 | 0.07 0.10", "Ge11 | -2.91 -2.91 -2.92 | 0.04 0.04 0.04 | 0.00 0.01"]}, "curves_in_HSE06": {"columns": "x | Q in u½Å | the cell's energy in eV above its own minimum, of Ti_i(+2) | of Ti_i(+1). Brackets mark a point that the curve leaves out, as one charge's electrons are changing their state there or before it, and a dash one that wasn't obtained.", "points": ["-7.43 | -10.94 | 2.591 | (3.070)", "-5.35 | -7.87 | 1.387 | 1.851", "-3.42 | -5.03 | 0.586 | 0.958", "-1.60 | -2.36 | 0.134 | 0.355", "0.00 | 0.00 | 0.000 | 0.055", "0.25 | 0.37 | 0.003 | 0.031", "0.50 | 0.74 | 0.014 | 0.014", "0.75 | 1.10 | 0.031 | 0.004", "1.00 | 1.47 | 0.055 | 0.000", "2.57 | 3.78 | (0.200) | 0.149", "4.11 | 6.05 | – | 0.619", "5.60 | 8.24 | – | 1.419", "7.11 | 10.46 | – | 2.620"]}, "repeats": {"HSE06_in_64_sites_at_one_k_point": {"level_above_valence_band_eV": 0.16, "distance_u½Å": 1.49, "relaxation_energies_eV": [0.05, 0.06], "barriers_eV": {"electron": "not found, as the level stops moving", "hole": 0.06}, "sum_of_that_cell's_own_two_relaxation_energies_at_those_structures_eV": {"HSE06 in our DFT code": 0.109, "HSE06 in VASP 6.6.1, at 600 eV": 0.109, "the RPA on HSE06's orbitals, in our DFT code, for which one k-point is rough, above all in a narrow gap": 0.1}}, "HSE06_in_440_sites_at_one_k_point": {"level_above_valence_band_eV": 0.14, "distance_u½Å": 1.5, "relaxation_energies_eV": [0.06, 0.06], "barriers_eV": {"electron": "not found, as too few points count", "hole": 0.03}, "cross_sections_at_300_K_cm²": {"hole": 8.8e-17}}, "electron's_barrier_in_HSE06_by_a_search_in_all_coordinates_eV": "It gave no result."}, "host_crystal": {"primitive_cell_Å": ["0.0000 2.8289 -2.8289", "-2.8285 -2.8288 0.0000", "0.0000 2.8289 2.8289"], "supercell_matrix": [[3, 6, 3], [3, 0, 3], [3, 0, -3]], "nearest_image_Å": 17, "means_over_directions_in_HSE06": {"optical_permittivity": 15.36, "static_permittivity": 15.4}, "masses_of_one_band_and_valley_in_HSE06": {"electron": {"density_of_states": 0.21, "harmonic_mean": 0.12}, "hole": {"density_of_states": 0.39, "harmonic_mean": 0.077}}}, "notes_on_the_results": {"notes_with_values_in_HSE06_unless_they_name_another_method": ["In DD-r²SCAN the range of the electron's barrier includes an extension from a point at which two orbitals seem to mix, which tends to be too high.", "In r²SCAN the level lies outside the gap, so one of the two charges would give up its carrier to a band."]}, "run_times": ["HSE06 relaxation and search for lower electronic states in our DFT code, 3 runs (217 atoms): 40 to 71 s each on one H200.", "HSE06 in our DFT code: both charges' relaxations, the points of both curves, and the searches for lower electronic states (217 atoms): 648 s on one H100.", "HSE06 relaxation of the perfect supercell, and band edges in the primitive cell, in our DFT code (216 atoms): 15 s on one H100.", "HSE06 electron–phonon couplings with the band edges in our DFT code, 2 runs (217 to 441 atoms): 213 to 732 s each on one H200.", "DD-r²SCAN in our DFT code: both charges' relaxations, the points of both curves, and the searches for lower electronic states (217 atoms): 771 s on one H200.", "DD-r²SCAN relaxation of the perfect supercell, and band edges in the primitive cell, in our DFT code (216 atoms): 21 s on one H200.", "HISS in our DFT code: both charges' relaxations, the points of both curves, and the searches for lower electronic states (217 atoms): 800 s on one H200.", "HISS relaxation of the perfect supercell, and band edges in the primitive cell, in our DFT code (216 atoms): 36 s on one H200.", "r²SCAN in our DFT code: both charges' relaxations, the points of both curves, and the searches for lower electronic states (217 atoms): 4,100 s on 32 vCPUs (AMD EPYC).", "r²SCAN relaxation of the perfect supercell, and band edges in the primitive cell, in our DFT code (216 atoms): 46 s on 32 vCPUs (AMD EPYC).", "HSE06 in our DFT code: both charges' relaxations, the points of both curves, and the searches for lower electronic states, 2 runs (65 to 441 atoms): 107 to 1,431 s each on one H200.", "HSE06 relaxation of the perfect supercell, and band edges in the primitive cell, in our DFT code, 2 runs (64 to 440 atoms): 11 to 20 s each on one H200.", "HSE06 search for the two states' crossing in all coordinates, in our DFT code (217 atoms): 2,814 s on one H100.", "two points in the RPA on HSE06's orbitals in our DFT code, in the small cell, 2 runs (65 atoms): 745 to 763 s each on one H200."]}